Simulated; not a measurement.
{"property": "XPS core-level shifts at a defect", "host": "4H-SiC", "formula": "SiC", "space_group": "P6_3mc", "defect": "O on a site of C next to Sc on a site of Si", "symbol": "O_C–Sc_Si(+1)", "charge": 1, "series": ["Core-level shifts of O in 4H-SiC", "Core-level shifts of Sc in 4H-SiC", "Core-level shifts of the host's atoms around a guest on a site of C next to Sc on a site of Si in 4H-SiC"], "method": "Every value is calculated by DFT, and not measured, in the plane-wave PAW program VASP 6.6.1. The cell has 160 sites, on a lattice from r²SCAN in our DFT code, with one mean-value k-point, a cutoff of 410 eV and the PAW files C, O, Sc_sv and Si_GW. The start is the lowest state of this charge in an earlier search of many sites, shapes and spins, in r²SCAN and HSE06. Its relaxation is in the meta-GGA r²SCAN, as a closed shell. That state's bonds, charges and core levels are used to choose at most three atoms, within 5.5 Å of the defect. On that structure, r²SCAN, the screened hybrid HSE06 and the GGA PBEsol give each one's binding energy as the difference of two total energies (ΔSCF), without and with a whole core hole. Its electron leaves the cell, the valence electrons relax, and the atoms and the other core electrons are held. The hole has no spin, and there is no spin–orbit coupling. Such an energy holds a constant of the PAW file, so only its shift is given, from a reference in the same supercell. Our own code aligns each cell with the perfect one by its far atoms' core levels, and takes out the potential of a charged defect's images, as Kumagai and Oba's point charges (Phys. Rev. B 89, 195205) in the crystal's calculated static permittivity. Bader charges are from critic2, with the smooth valence density summed in the whole density's basins, so they can differ from all-electron ones. The warm-ups start from neutral atoms' density, which in a charged cell draws a harmless warning from VASP's mixer (BRMIX).", "definitions": "A positive shift is to a higher binding energy. It's that between two peaks of one sample, with one Fermi level, in the limit of few defects. A defect that moves the Fermi level also moves all the peaks together, which isn't counted. A charged defect's own potential is counted, with no screening by free carriers or by a nearby defect of the other sign. The initial-state part is from the Kohn–Sham core level in the ground state, and the screening part is the rest, which is negative where the electrons screen the hole better than at the reference. The final state is the one that an SCF with a closed shell reached, and there are no satellites, widths or intensities. Few atoms lie beside a dilute defect, so a shift doesn't show that its peak could be seen. A small v is a vacancy.", "lab_check": "This method missed its lab check, whose mark was a mean miss of 25%. On 36 shifts of a host's atom with one or two known bonds changed, r²SCAN's mean miss was 0.63 eV, or 56% of the measured shifts' mean size (59% in HSE06 and 52% in PBEsol). Of the 34 that were measured at 0.3 eV or more, it gave 33 the right sign and 1 almost no shift, but it gave the smaller shift of Si–H in silicon the wrong sign. All are lines of O, C, Si, Ge or As, so no metal's line was checked, and none was measured at a lone defect in a bulk crystal. They are of the same bond at a surface, at an interface or in a film, where its strain, screening and charge differ. Our shift was too large in 13 of the 14 where our defect was charged (mostly O–H), and too small in 15 of the 22 where it was neutral. On 6 shifts between two forms of a guest, mostly in heavily doped or implanted samples, r²SCAN's mean miss was 2.55 eV (89%), with every sign right. Most of that miss is from two shifts in SiO₂ between forms of opposite charge, which it made about 2.5 times too large.", "known_error": "In our tests in r²SCAN, a cell about twice as large moved 35 shifts at 16 charged defects by a mean 0.02 eV (1.5% of their mean size) and at most 0.08, and 12 shifts at 6 neutral ones by a mean 0.04 eV (6%) and at most 0.15, at a deep defect in silicon. A cutoff of 600 eV with harder PAW files for the light elements moved 20 shifts by a mean 0.01 eV (0.7%). Like atoms' core levels in the perfect cells differ by up to 0.04 eV, and mostly by under 0.01, so a shift of under 0.1 eV means little. Searching 61 defects again, with three times the random moves, found a lower state at 7 of their 183 stable charges (4%).", "lines": [{"line": "O 1s", "atom": "O1", "which": "the defect's own O", "neighbours_in_r²SCAN": "3 Si at 1.92 to 1.93 Å and 1 Sc at 2.12 Å", "Bader_charge_in_r²SCAN_e": -1.66, "against": "the line of O_C(+2) in the same crystal", "shift_eV": {"r²SCAN": -0.41, "HSE06": -0.36, "PBEsol": -0.39}, "agreement_between_methods": "The three methods agree on the sign. They span 0.05 eV, or 13% of their mean size.", "parts_in_r²SCAN_eV": {"initial_state": -0.75, "screening": 0.34}, "alignment_and_images_included_in_r²SCAN_eV": -0.33, "reference_sites_in_r²SCAN": [{"neighbours": "4 Si at 2.00 to 2.02 Å", "Bader_charge_e": -1.66}]}, {"line": "Sc 2p", "atom": "Sc2", "which": "the defect's own Sc", "neighbours_in_r²SCAN": "4 C at 2.09 to 2.93 Å and 1 O at 2.12 Å", "Bader_charge_in_r²SCAN_e": 1.74, "against": "the line of Sc_Si(-1) in the same crystal", "shift_eV": {"r²SCAN": 1.58, "HSE06": 1.59, "PBEsol": 1.5}, "agreement_between_methods": "The three methods agree on the sign. They span 0.09 eV, or 6% of their mean size.", "parts_in_r²SCAN_eV": {"initial_state": 1.63, "screening": -0.05}, "alignment_and_images_included_in_r²SCAN_eV": 0.67, "reference_sites_in_r²SCAN": [{"neighbours": "4 C at 2.11 to 2.14 Å", "Bader_charge_e": 1.7}]}, {"line": "C 1s", "atom": "C7", "which": "the C whose bonds the defect changes most, or one of several such, which is on or near a site of its own, 2.1 Å from the nearest part of the defect", "neighbours_in_r²SCAN": "3 Si at 1.83 Å and 1 Sc at 2.09 Å", "Bader_charge_in_r²SCAN_e": -2.61, "against": "the line of C on the same kind of site in the perfect crystal", "shift_eV": {"r²SCAN": -0.6, "HSE06": -0.62, "PBEsol": -0.55}, "shift_from_the_mean_line_of_all_its_sites_eV": {"r²SCAN": -0.63, "HSE06": -0.65, "PBEsol": -0.57}, "agreement_between_methods": "The three methods agree on the sign. They span 0.07 eV, or 12% of their mean size.", "parts_in_r²SCAN_eV": {"initial_state": -0.53, "screening": -0.07}, "alignment_and_images_included_in_r²SCAN_eV": 0.32, "reference_sites_in_r²SCAN": [{"is_this_atom's": true, "share": 0.5, "neighbours": "4 Si at 1.88 to 1.90 Å", "Bader_charge_e": -2.73, "shift_from_the_mean_eV": -0.03}, {"share": 0.5, "neighbours": "4 Si at 1.89 Å", "Bader_charge_e": -2.73, "shift_from_the_mean_eV": 0.03}]}], "structure_in_r²SCAN": {"shape": "One O lies 0.34 Å from a 4-fold site of C, with 3 Si at 1.92 to 1.93 Å and 1 Sc at 2.12 Å. One Sc lies on a 4-fold site of Si, with 4 C at 2.09 to 2.93 Å and 1 O at 2.12 Å. Those two atoms are 2.12 Å apart. The site of C that holds O is of kind 1 of 2, which has 4 Si at 1.88 to 1.90 Å in the perfect crystal. The site of Si that holds Sc is of kind 1 of 2, which has 4 C at 1.88 to 1.89 Å in the perfect crystal.", "largest_force_eV_per_Å": 0.02, "triplet_above_the_closed_shell_at_this_structure_and_k_point_eV": 2.85, "nearest_and_most_shifted_atoms": {"columns": "atom, x, y and z (Å from the defect's middle), Bader charge (e), and initial-state shift (eV; C 1s, O 1s, Sc 2p and Si 2p) from its own site in the perfect crystal, or for one of the defect's own atoms from its reference", "rows": ["O1 -0.879 0.506 -0.309 -1.66 -0.75", "Sc2 0.879 -0.506 0.309 +1.74 +1.63", "Si3 -0.643 2.251 0.447 +2.77 +1.44", "Si4 -2.279 -0.566 0.445 +2.77 +1.47", "Si5 -0.656 0.379 -2.220 +2.76 +1.46", "C6 0.951 -2.519 -0.254 -2.61 -0.51", "C7 2.663 0.438 -0.252 -2.61 -0.53", "C8 0.944 -0.543 2.443 -2.62 -0.45", "C9 -2.162 3.023 -0.203 -2.74 +0.56", "C10 -3.711 0.364 -0.203 -2.74 +0.58", "C11 -2.161 -0.537 -2.717 -2.74 +0.65", "C12 -0.613 2.140 -2.719 -2.74 +0.64", "C13 0.918 -0.527 -2.621 -2.70 +0.98", "Si14 0.939 -2.378 -2.083 +2.74 +0.25", "Si15 2.535 0.379 -2.082 +2.74 +0.24", "C16 -2.106 -2.286 -0.207 -2.72 +0.78", "C17 0.931 2.967 -0.205 -2.72 +0.77", "C18 -2.120 -0.526 2.289 -2.73 +0.71", "C19 -0.600 2.100 2.291 -2.73 +0.70"]}, "references": {"O_C(+2)": "One O lies on a 4-fold site of C, with 4 Si at 2.00 to 2.02 Å. The site of C that holds O is of kind 1 of 2, which has 4 Si at 1.88 to 1.90 Å in the perfect crystal.", "Sc_Si(-1)": "One Sc lies on a 4-fold site of Si, with 4 C at 2.11 to 2.14 Å. The site of Si that holds Sc is of kind 1 of 2, which has 4 C at 1.88 to 1.89 Å in the perfect crystal."}, "primitive_cell_Å": ["3.0779 0.0000 0.0000", "-1.5390 2.6655 0.0000", "0.0000 0.0000 10.0772"], "supercell_matrix": [[0, 4, 0], [2, -1, -1], [-5, -2, 0]], "nearest_image_Å": 12.3}, "run_times": ["r²SCAN relaxation in VASP, with core levels and a triplet's single point, 3 runs (160 atoms): 446 to 726 s each on 16 vCPUs (AMD EPYC, Intel Xeon).", "r²SCAN relaxation of the perfect cell in VASP, with core levels and Bader charges (160 atoms): 369 s on 16 vCPUs (AMD EPYC).", "r²SCAN single point in VASP, and its Bader charges in critic2, 4 runs (160 atoms): 177 to 310 s each on 16 vCPUs (AMD EPYC).", "r²SCAN single points without a core hole and with each, in VASP, from a semilocal warm-up, 4 runs (160 atoms): 382 to 1,526 s each on 16 vCPUs (AMD EPYC).", "HSE06 single point without a core hole, in VASP, from a semilocal warm-up, 4 runs (160 atoms): 411 to 713 s each on 16 vCPUs (AMD EPYC).", "HSE06 single point with a core hole, in VASP, from a semilocal warm-up, 7 runs (160 atoms): 354 to 757 s each on 16 vCPUs (AMD EPYC).", "PBEsol single points without a core hole and with each, in VASP, from a semilocal warm-up, 4 runs (160 atoms): 113 to 506 s each on 16 vCPUs (AMD EPYC).", "PBEsol single point without a core hole, in VASP, from a semilocal warm-up (160 atoms): 72 s on 16 vCPUs (AMD EPYC)."]}